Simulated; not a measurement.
{"formula": "EuHP4O12", "space_group": "P-1", "property": "magnetic ground state among collinear orders", "method": {"name": "r²SCAN", "program": "dft", "known_error": "On compounds whose moments are Eu's in our tests, it told rightly whether a magnet has a net moment or is an antiferromagnet in 40 of 65, gave a net moment to 25 of the 51 antiferromagnets, and gave moments to all 6 that have no magnetic order. Its competing phases and elements may have used one too. Put on one zero, their energies agreed within 0.13 meV per atom in nine of ten, but about one magnetic run in fifty ended in another state."}, "notes": ["The moments are spins alone, and a site's is that within a sphere whose radius is about 0.4 of its atom's shortest bond.", "r²SCAN puts Eu's filled 4f levels too high, which narrows the gap of a compound of divalent Eu or closes it, and its volume can be 5% too small. It also binds trivalent Eu too weakly, by about 0.6 eV for each Eu atom beyond its usual error, in our test against measurement.", "This is the lowest state found from 16 collinear starts.", "Beside the open 4f shell of trivalent Ce, Eu or Yb, the gap in r²SCAN usually opens at the 4f levels, and was 4 to 8 times too narrow in our tests on five oxides."], "caution": "Some of these results are doubtful; see the notes after them.", "structure": {"cell": {"a": 7.187, "b": 8.881, "c": 8.571, "alpha": 99.23, "beta": 106.48, "gamma": 112.24}, "sites": [["Eu", "2i", 0.095, 0.2599, 0.2652], ["H", "2i", 0.4903, 0.75, 0.86], ["P", "2i", 0.0702, 0.6568, 0.3792], ["P", "2i", 0.2097, 0.8935, 0.187], ["P", "2i", 0.3859, 0.4184, 0.7131], ["P", "2i", 0.424, 0.1511, 0.8703], ["O", "2i", 0.0567, 0.7609, 0.0209], ["O", "2i", 0.096, 0.6965, 0.5617], ["O", "2i", 0.1644, 0.5497, 0.3135], ["O", "2i", 0.1621, 0.8373, 0.3437], ["O", "2i", 0.1817, 0.4288, 0.7436], ["O", "2i", 0.1932, 0.0262, 0.8012], ["O", "2i", 0.2346, 0.0699, 0.2108], ["O", "2i", 0.3194, 0.3033, 0.5403], ["O", "2i", 0.4413, 0.4025, 0.2319], ["O", "2i", 0.4462, 0.8125, 0.9383], ["O", "2i", 0.4495, 0.9056, 0.228], ["O", "2i", 0.4615, 0.3344, 0.8558]], "relaxed_in": "r²SCAN", "starting_structure": "a measured one from the Crystallography Open Database"}, "values": {"magnetic_order": "ferromagnetic", "kind_of_order_is_decided_in_this_method": false, "net_moment_μB_per_formula_unit": 6.0, "magnetisation_T": 0.3, "site_moments_μB": {"Eu": 5.93}}, "ground_state": {"method": "r²SCAN", "program": "dft", "energy_above_hull_meV_per_atom": 0}, "notes_on_the_results": {"notes": ["The lowest orders that were compared lie within 1 meV per magnetic atom of each other, so in this method the crystal would order only below about 10 K, if at all, unless other pairs of spins couple more strongly.", "Its Eu has a moment of about 6 μB, which marks it as trivalent, or nearly so. The real trivalent ion has no moment in its ground state, since its orbital moment, which is left out here, cancels its spin. r²SCAN also puts its one empty majority-spin 4f level at or just above the Fermi level, which closes any real gap or makes it far too narrow.", "The magnetic order is undecided, since the lowest states are too close to rank with confidence. One of them has opposed spins and no net moment, and the values are for another."]}}